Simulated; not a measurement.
{"formula": "Sc4IrPt5", "space_group": "C2/m", "property": "electric field gradients and quadrupole couplings", "method": {"name": "r²SCAN", "program": "dft", "known_error": "These runs use's own PAW data, which differ from the ground state's."}, "notes": ["The gradients are for atoms at rest. Vzz is the tensor's principal value of largest size. A coupling is the size of eQVzz/h, for the isotope's tabulated quadrupole moment Q (Stone, IAEA, INDC(NDS)-0833, 2021). A site's number counts its element's sites in the structure's order.", "Spin–orbit coupling is left out, which can move the gradients at and beside Ir and Pt. In our tests it moved some heavy elements' by next to nothing, and Bi's in Bi₂Se₃ by over half."], "structure": {"cell": {"a": 13.197, "b": 4.708, "c": 5.574, "beta": 102.75}, "sites": [["Sc", "4i", 0.1888, 0, 0.3141], ["Sc", "4i", 0.4094, 0, 0.1644], ["Ir", "2a", 0, 0, 0], ["Pt", "2c", 0, 0, 0.5], ["Pt", "4i", 0.2028, 0, 0.8346], ["Pt", "4i", 0.3876, 0, 0.6465]], "relaxed_in": "r²SCAN", "starting_structure": "a calculated one from the Alexandria database"}, "values": {"sites": {"Sc1": {"Vzz_1e21_V_per_m2": -2.31, "asymmetry": 0.45, "isotope": "45Sc", "quadrupole_coupling_size_MHz": 12.3, "highest_NQR_line_MHz": 2.58}, "Sc2": {"Vzz_1e21_V_per_m2": 1.66, "asymmetry": 0.37, "isotope": "45Sc", "quadrupole_coupling_size_MHz": 8.85, "highest_NQR_line_MHz": 1.87}, "Ir": {"Vzz_1e21_V_per_m2": -26.6, "asymmetry": 0.14, "Vzz_axis": "at 78° to its shortest bond (to Sc)", "isotope": "191Ir", "quadrupole_coupling_size_MHz": 525, "highest_NQR_line_MHz": 263}, "Pt1": {"Vzz_1e21_V_per_m2": -17.5, "asymmetry": 0.33}, "Pt2": {"Vzz_1e21_V_per_m2": -17.1, "asymmetry": 0.26}, "Pt3": {"Vzz_1e21_V_per_m2": 18.8, "asymmetry": 0.63}}}, "ground_state": {"method": "r²SCAN", "program": "dft", "energy_above_hull_meV_per_atom": 80, "magnetic_order": "none"}, "notes_on_the_results": {"notes": ["By Löwdin's projections in the DFT code, Ir's d orbitals hold 8.17 electrons, and dxy + dx²−y² − (dxz + dyz)/2 − dz² is +0.06, with z along the axis of Vzz. These counts move charge from anions to cations, so they compare only between sites with like neighbours, and to about 0.03 electron. A positive imbalance makes Vzz more positive, but uneven p orbitals, which aren't counted, often outweigh it.", "The gradient at Pt1, Pt2 and Pt3 is what is left of large parts that cancel.", "The gradient at Ir is less sure than the known error says.", "At Sc1, Sc2, Pt1, Pt2 and Pt3, a coarser mesh of k-points may change the gradient by up to a quarter, or by 0.04 × 10²¹ V/m² where it is small.", "We haven't compared a gradient at Pt1, Pt2 and Pt3 with measurement, so the known error doesn't cover it."]}, "run_times": {"this_property": ["r²SCAN single point with electric field gradients (10 atoms, 2,700 k-points): 1.9 min on 16 vCPUs (Intel Xeon).", "r²SCAN single point with electric field gradients on a coarser k-mesh as a check (10 atoms, 1,296 k-points): 69 s on 16 vCPUs (Intel Xeon).", "r²SCAN single point (10 atoms, 576 k-points): 20 s on 16 vCPUs (AMD EPYC).", "Together these used 54 vCPU-minutes."]}}